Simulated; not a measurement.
{"material": "amorphous TiO₂", "defect": "O vacancy", "method": "These results are calculated by density functional theory, in the hybrid HSE06 unless a key names another functional. The film is modelled by 6 periodic cells, with no surface, which were chosen from 8 for a low energy and a wide gap. First the learned potential PET-MAD-S 1.6 quenched them from the melt at about 50 K/ps, with springs to keep hot anions from pairing. r²SCAN then aged each by keeping whichever of over 100 local disturbances lowered it, and r²SCAN+rVV10 relaxed it to zero stress. Plain r²SCAN then relaxed its atoms once more. Each site is a random O atom of a cell. The film only relaxes about the defect, and isn't melted or annealed with it. The search can move the defect by a bond or more, and to another place at each charge. Our plane-wave PAW DFT code relaxed each charge at fixed volume and spin, first in r²SCAN (500 eV) from distorted starts and from the neighbouring charges' structures, and then in HSE06 (450 eV) from the best of those, at Γ. Spin–orbit coupling and zero-point motion are left out. Charged cells have Kumagai and Oba's correction, and vertical levels that of Gake et al., both in our own code, with the film's dielectric constants from perturbation theory in r²SCAN, at Γ in one to three of its cells. A carrier that is trapped away from the defect gets a point charge of its own, even in a neutral cell. Where such a neutral has one pair and no spin, the defect's point charge is shifted by the dipole of the ions' moves. With a distant carrier the correction is rough, and can be off by more than the error stated below.", "known_error": "In our tests, mostly on vacancies, H and main-group guests in oxides and nitrides, a site's thermodynamic level in HSE06 moved by 0.05 eV in VASP at the same structures (root mean square), by 0.2 in a cell four times as large, and by 0.2 with 60% more starts, which moved a mean of six sites by 0.1. Most hardly moved, and a few by 1 eV or more. Those starts moved HSE06's vertical levels by 0.4 eV, and formation energies in both HSE06 and r²SCAN by 0.2, apart from two sites in Si₃N₄. Where we compared them, HSE06's gaps of such cells lay from about 1.5 eV under measured ones (SiO₂ and AlN) to about 1 over (Nb₂O₅), so whether a level near an edge is in a real film's gap isn't settled.", "check_against_measurements": "In HSE06, eleven vertical levels in amorphous oxides were 0.9 eV from measured absorption, photoemission and detrapping energies (root mean square), which misses our bar of 0.6, though an absorption also has the attraction that these leave out. The error in a change was 1.2 eV, against 2.1 for predicting none. HSE06's thermodynamic levels in two silicate glasses failed against redox potentials in melts: under 80% of pairs were in order, and changes were worse than predicting none. A melt compensates each charge and these cells don't, and the errors follow the defect's charge, by about 1 eV for each unit.", "definitions": "A level is the Fermi level at which two relaxed charges are equal in energy, whatever barrier lies between them. A vertical level keeps the atoms of its first charge, and has no attraction between electron and hole. Each method's edges are its own highest filled and lowest empty levels of the same cell with nothing added. They can be tail states, and they and the film's own traps can lie on the miscoordinated atoms that a fast quench leaves. U is the level at which a charge gains an electron less that at which it loses one. It is given only at sites where every carrier is on or beside the defect, so its mean needn't be the difference of the mean levels. A carrier counts as spread if under about half of it lies in a sphere of 15 atoms' volume. So small a cell can't hold a shallow, hydrogen-like state. A state with no unpaired electron is spin-restricted. Each method has its own state of each charge, which is the lowest that it found before any correction, except that one with a spread carrier has to be 0.7 eV lower to count, and one with a carrier trapped elsewhere 0.5 eV. Charges that weren't tried can be lower, as the film itself can trap further carriers. A bond is any contact within 0.45 Å of the covalent radii's sum that no third atom bridges at over 80°. But two cations, or two anions, that have two N or O neighbours in common count as bonded only if they share a filled orbital near the gap. Formation energies have the Fermi level at the method's own valence edge, and exchange atoms with O₂ molecules. They leave out what the glass itself gained, where undoing the defect shows a gain. That as first relaxed is of the vacancy where it was made, with no search. An atom's spin or share is that in its Voronoi cell. Where a state lists contacts between the film's cations, two that have an N or O neighbour in common appear only if they share a filled orbital near the gap. A real bond can be missing from that list.", "charges_tried": ["+2", "+1", "0", "−1", "−2"], "site": "9 of 12", "place_angstrom": [1.51, 1.32, -0.18], "bonds_of_the_O_that_was_there_in_r2scan": "Ti at 1.87, Ti at 2.07, Ti at 2.08 Å", "the_host_cells_atoms_by_number_of_bonds_in_r2scan": {"O": {"2": 15, "3": 51, "4": 6}, "Ti": {"5": 11, "6": 23, "7": 2}}, "structure_before_relaxing_made_from_the_r2scan_host": {"lattice_angstrom": [[10.487, 0.106, 0.014], [0.114, 10.981, 0.241], [0.017, 0.239, 10.713]], "positions_angstrom": {"O1": [6.76, 10.45, 10.22], "O2": [5.53, 4.83, 2.28], "O3": [4.77, 5.55, 10.15], "O4": [4.25, 8.07, 8.54], "O5": [6.57, 1.28, 1.33], "O6": [2.35, 3.66, 6.35], "O7": [2.44, 10.53, 4.53], "O8": [7.01, 5.62, 9.1], "O9": [0.89, 9.74, 0.11], "O10": [2.96, 9.18, 2.09], "O11": [5.14, 6.14, 7.32], "O12": [2.54, 11.28, 7.85], "O13": [1.26, 11.02, 2.43], "O14": [10.51, 5.24, 1.99], "O15": [5.25, 8.4, 5.93], "O16": [8.03, 5.24, 6.68], "O17": [10.33, 3.77, 10.89], "O18": [10.34, 4.93, 7.31], "O19": [3.52, 6.74, 1.22], "O20": [10.3, 7.32, 6.8], "O21": [0.78, 2.41, 7.95], "O22": [7.03, 9.34, 4.1], "O23": [3.74, 6.77, 4.85], "O24": [6.07, 3.58, 7.82], "O25": [4.7, 3.18, 0.64], "O26": [0.74, 2.7, 3.22], "O27": [9.84, 6.08, 9.46], "O28": [2.83, 9.12, 6.83], "O29": [0.33, 7.08, 0.6], "O30": [8.21, 10.33, 1.95], "O31": [8.21, 3.77, 2.57], "O32": [4.35, 1.87, 6.59], "O33": [9.52, 1.55, 1.7], "O34": [2.28, 6.34, 6.64], "O35": [9.49, 0.78, 10.05], "O36": [1.32, 7.17, 3.48], "O37": [3.7, 0.89, 0.93], "O38": [1.83, 5.41, 9.43], "O39": [3.73, 10.24, 10.18], "O40": [3.15, 4.97, 3.31], "O41": [10.23, 10.97, 6.58], "O42": [1.46, 1.49, 5.5], "O43": [0.58, 9.13, 5.17], "O44": [6.75, 1.93, 5.93], "O45": [3.51, 2.12, 3.72], "O46": [2.32, 4.02, 0.86], "O47": [6.95, 8.31, 8.52], "O48": [8.75, 9.08, 10.48], "O49": [0.47, 4.95, 4.96], "O50": [6.54, 6.06, 4.81], "O51": [5.69, 9.83, 1.75], "O52": [7.14, 3.56, 0.11], "O53": [5.52, 7.39, 3.0], "O54": [8.14, 7.61, 2.1], "O55": [1.34, 7.93, 8.83], "O56": [5.59, 1.83, 9.49], "O57": [9.43, 2.62, 5.8], "O58": [5.1, 4.12, 5.14], "O59": [5.49, 11.17, 4.68], "O60": [5.88, 7.73, 0.26], "O61": [5.42, 10.62, 7.65], "O62": [3.34, 3.02, 9.01], "O63": [6.24, 2.22, 3.41], "O64": [7.73, 0.83, 7.91], "O65": [9.6, 9.26, 8.29], "O66": [8.37, 7.79, 5.57], "O67": [8.86, 3.25, 8.81], "O68": [8.22, 0.63, 4.18], "O69": [10.38, 9.05, 2.5], "O70": [9.11, 6.4, 3.88], "O71": [7.87, 10.01, 6.6], "Ti72": [10.1, 7.09, 2.41], "Ti73": [6.88, 0.27, 3.06], "Ti74": [0.61, 5.41, 10.81], "Ti75": [2.98, 2.71, 10.76], "Ti76": [8.49, 1.1, 5.98], "Ti77": [5.48, 0.38, 0.22], "Ti78": [4.95, 5.67, 3.89], "Ti79": [7.42, 7.51, 3.91], "Ti80": [9.43, 6.11, 5.74], "Ti81": [3.8, 7.49, 6.71], "Ti82": [4.58, 8.16, 1.65], "Ti83": [1.9, 1.37, 3.67], "Ti84": [1.07, 6.27, 8.04], "Ti85": [3.83, 9.94, 8.34], "Ti86": [7.85, 9.9, 8.75], "Ti87": [0.51, 3.39, 6.18], "Ti88": [2.47, 10.56, 0.81], "Ti89": [1.44, 9.22, 3.44], "Ti90": [6.04, 1.59, 7.64], "Ti91": [1.59, 10.61, 6.23], "Ti92": [5.01, 2.14, 4.78], "Ti93": [0.11, 8.61, 9.93], "Ti94": [6.15, 4.94, 6.49], "Ti95": [5.8, 7.1, 9.22], "Ti96": [2.7, 2.28, 7.46], "Ti97": [3.92, 4.97, 1.14], "Ti98": [9.79, -0.08, 1.13], "Ti99": [6.17, 9.84, 5.77], "Ti100": [9.58, 9.05, 6.4], "Ti101": [9.91, 3.35, 2.09], "Ti102": [5.78, 3.96, 9.72], "Ti103": [6.61, 3.27, 1.87], "Ti104": [2.11, 5.84, 4.5], "Ti105": [8.69, 4.97, 8.52], "Ti106": [7.34, 8.94, 0.95], "Ti107": [10.29, 2.3, 9.58]}}, "gap_in_hse06_ev": 4.27, "gap_in_r2scan_ev": 3.01, "levels": [{"charges": "+2/+1", "above_valence_edge_in_hse06_ev": null, "below_conduction_edge_in_hse06_ev": null, "notes_on_hse06": ["Here there is no value, as our model of point charges can't reliably place the carriers of charge +1."]}, {"charges": "+1/0", "above_valence_edge_in_hse06_ev": null, "below_conduction_edge_in_hse06_ev": null, "notes_on_hse06": ["Here there is no value, as our model of point charges can't reliably place the carriers of charge +1 and 0."]}, {"charges": "0/−1", "above_valence_edge_in_hse06_ev": null, "below_conduction_edge_in_hse06_ev": null, "above_valence_edge_in_r2scan_ev": 2.88, "notes_on_hse06": ["Here there is no value, as our model of point charges can't reliably place the carriers of charge 0."]}, {"charges": "−1/−2", "above_valence_edge_in_hse06_ev": 3.84, "below_conduction_edge_in_hse06_ev": 0.43, "above_valence_edge_in_r2scan_ev": 3.0, "notes_on_hse06": ["Here a carrier lies mainly on the film's atoms beyond the defect's first neighbours at charge −1 and −2, in a trap that the film has anyway or that the defect made, or the defect has moved."]}, {"charges": "+1/−1", "above_valence_edge_in_hse06_ev": null, "below_conduction_edge_in_hse06_ev": null, "notes_on_hse06": ["Here there is no value, as our model of point charges can't reliably place the carriers of charge +1."]}], "neutral_formation_energy_as_first_relaxed_in_hse06_ev": 5.06, "neutral_formation_energy_as_first_relaxed_in_r2scan_ev": 5.0, "states_in_hse06": [{"charge": "+2", "unpaired_electrons": 0, "lowest_of_the_charges_tried_at_fermi_levels": "unknown, as one charge has no reliable energy", "formation_energy_in_hse06_ev": -3.92, "formation_energy_in_r2scan_ev": -2.01, "correction_included_in_hse06_ev": -0.05, "O_atoms_that_moved_over_1.2_angstrom_and_may_have_moved_the_defect": 2, "unpaired_electrons_tried_in_either_method": [0], "starts": {"HSE06": 1, "r²SCAN": 9}, "largest_force_ev_per_angstrom": 0.015, "relaxed_positions_of_atoms_that_moved_over_0.15_angstrom": {"O2": [5.47, 4.57, 2.34], "O3": [4.52, 4.1, 10.7], "O5": [6.37, 1.25, 1.41], "O6": [2.33, 3.71, 6.03], "O8": [6.87, 5.55, 9.27], "O10": [2.95, 9.14, 1.9], "O13": [1.41, 11.13, 2.33], "O16": [7.97, 5.4, 6.72], "O19": [3.57, 6.49, 1.02], "O21": [0.72, 2.48, 7.82], "O23": [3.78, 6.52, 5.04], "O25": [1.46, 1.43, -0.37], "O31": [8.35, 3.85, 2.71], "O33": [9.51, 1.54, 1.88], "O34": [2.3, 6.25, 6.82], "O35": [9.45, 0.93, 10.14], "O36": [1.37, 7.29, 3.36], "O37": [3.68, 1.09, 0.73], "O38": [1.72, 5.29, 9.5], "O46": [2.22, 3.81, 0.97], "O51": [5.62, 9.73, 1.64], "O52": [7.18, 3.39, 0.28], "O53": [5.36, 7.32, 2.93], "O62": [3.24, 2.86, 8.72], "O63": [6.43, 2.18, 3.51], "Ti72": [10.3, 7.09, 2.49], "Ti75": [2.94, 2.77, 10.51], "Ti82": [4.52, 8.06, 1.52], "Ti87": [0.34, 3.36, 6.21], "Ti95": [5.92, 7.23, 9.1], "Ti96": [2.65, 2.13, 7.22], "Ti97": [3.66, 4.81, 1.51], "Ti102": [6.02, 3.77, 9.72], "Ti103": [6.81, 3.27, 2.06], "Ti104": [2.3, 5.24, 5.04]}}, {"charge": "+1", "unpaired_electrons": 1, "carriers": "bound, but perhaps away from the defect", "lowest_of_the_charges_tried_at_fermi_levels": "unknown, as one charge has no reliable energy", "O_atoms_that_moved_over_1.2_angstrom_and_may_have_moved_the_defect": 2, "atoms_with_most_spin": [{"atom": "Ti88", "spin": 0.83, "from_where_the_vacancy_was_made_angstrom": 1.9, "bonds": "O at 2.01, O at 2.02, O at 2.05, O at 2.06, O at 2.06, O at 2.14 Å"}], "other_minima": [{"uncorrected_energy_over_this_in_hse06_ev": 0.22, "unpaired_electrons": 1}], "unpaired_electrons_tried_in_either_method": [1], "starts": {"HSE06": 2, "r²SCAN": 20}, "largest_force_ev_per_angstrom": 0.046, "relaxed_positions_of_atoms_that_moved_over_0.15_angstrom": {"O2": [5.46, 4.58, 2.33], "O3": [4.52, 4.17, 10.65], "O5": [6.39, 1.25, 1.39], "O6": [2.33, 3.73, 6.01], "O8": [6.88, 5.57, 9.25], "O16": [7.96, 5.42, 6.71], "O19": [3.53, 6.52, 0.97], "O21": [0.72, 2.49, 7.81], "O23": [3.8, 6.5, 5.08], "O25": [1.46, 1.47, -0.36], "O31": [8.33, 3.87, 2.72], "O33": [9.47, 1.56, 1.86], "O34": [2.27, 6.27, 6.82], "O35": [9.45, 0.95, 10.16], "O36": [1.44, 7.28, 3.42], "O37": [3.74, 1.2, 0.68], "O38": [1.71, 5.25, 9.49], "O39": [3.83, 10.37, 10.09], "O46": [2.23, 3.85, 0.97], "O47": [7.05, 8.32, 8.4], "O51": [5.6, 9.75, 1.62], "O52": [7.17, 3.42, 0.28], "O53": [5.23, 7.33, 2.92], "O54": [7.88, 7.63, 2.09], "O62": [3.26, 2.87, 8.69], "O63": [6.42, 2.18, 3.49], "Ti72": [10.41, 7.06, 2.54], "Ti75": [2.94, 2.82, 10.49], "Ti82": [4.45, 8.1, 1.52], "Ti87": [0.34, 3.37, 6.21], "Ti88": [2.43, 10.71, 0.79], "Ti95": [5.92, 7.24, 9.1], "Ti96": [2.66, 2.14, 7.21], "Ti97": [3.67, 4.85, 1.48], "Ti102": [6.02, 3.79, 9.7], "Ti103": [6.8, 3.28, 2.06], "Ti104": [2.29, 5.27, 5.03]}}, {"charge": "0", "unpaired_electrons": 2, "carriers": "bound, but perhaps away from the defect", "lowest_of_the_charges_tried_at_fermi_levels": "unknown, as one charge has no reliable energy", "formation_energy_in_r2scan_ev": 3.55, "O_atoms_that_moved_over_1.2_angstrom_and_may_have_moved_the_defect": 2, "atoms_with_most_spin": [{"atom": "Ti107", "spin": 0.86, "from_where_the_vacancy_was_made_angstrom": 2.2, "bonds": "O at 1.89, O at 2.00, O at 2.04, O at 2.06, O at 2.12, O at 2.66 Å"}, {"atom": "Ti88", "spin": 0.81, "from_where_the_vacancy_was_made_angstrom": 1.9, "bonds": "O at 1.95, O at 2.00, O at 2.07, O at 2.07, O at 2.08, O at 2.16 Å"}], "other_minima": [{"uncorrected_energy_over_this_in_hse06_ev": -0.32, "unpaired_electrons": 2, "carriers": "some trapped elsewhere in the film"}, {"uncorrected_energy_over_this_in_hse06_ev": 0.08, "unpaired_electrons": 0, "carriers": "some trapped elsewhere in the film"}, {"uncorrected_energy_over_this_in_hse06_ev": 0.13, "unpaired_electrons": 2}, {"uncorrected_energy_over_this_in_hse06_ev": 0.75, "unpaired_electrons": 0}, {"uncorrected_energy_over_this_in_hse06_ev": 1.62, "unpaired_electrons": 0}], "unpaired_electrons_tried_in_either_method": [0, 2], "starts": {"HSE06": 6, "r²SCAN": 37}, "largest_force_ev_per_angstrom": 0.036, "relaxed_positions_of_atoms_that_moved_over_0.15_angstrom": {"O2": [5.48, 4.59, 2.32], "O3": [4.52, 4.18, 10.64], "O5": [6.38, 1.26, 1.39], "O6": [2.3, 3.73, 5.98], "O8": [6.9, 5.61, 9.27], "O13": [1.44, 11.06, 2.46], "O16": [7.97, 5.44, 6.73], "O19": [3.57, 6.51, 0.99], "O21": [0.72, 2.53, 7.78], "O23": [3.81, 6.53, 5.07], "O25": [1.45, 1.44, -0.38], "O31": [8.37, 3.67, 2.66], "O33": [9.64, 1.44, 1.41], "O34": [2.31, 6.27, 6.81], "O35": [9.27, 0.58, 9.85], "O36": [1.45, 7.25, 3.48], "O37": [3.75, 1.27, 0.67], "O38": [1.75, 5.21, 9.44], "O39": [3.85, 10.43, 10.11], "O46": [2.21, 3.89, 0.96], "O47": [7.19, 8.43, 8.59], "O48": [8.87, 9.18, 10.68], "O51": [5.59, 9.77, 1.64], "O52": [7.17, 3.41, 0.26], "O53": [5.27, 7.35, 2.97], "O54": [7.83, 7.64, 2.12], "O55": [1.42, 7.85, 8.95], "O57": [9.34, 2.7, 5.7], "O62": [3.27, 2.86, 8.68], "O64": [7.76, 1.0, 7.88], "O67": [8.7, 3.44, 8.79], "O70": [9.17, 6.57, 3.87], "Ti72": [10.45, 7.01, 2.57], "Ti75": [2.87, 2.82, 10.46], "Ti82": [4.45, 8.12, 1.57], "Ti86": [8.2, 10.34, 8.97], "Ti87": [0.33, 3.42, 6.21], "Ti88": [2.41, 10.78, 0.8], "Ti95": [6.01, 7.34, 9.09], "Ti96": [2.59, 2.15, 7.22], "Ti97": [3.69, 4.84, 1.47], "Ti98": [9.66, -0.27, 0.98], "Ti101": [10.01, 3.24, 2.03], "Ti102": [6.03, 3.83, 9.68], "Ti103": [6.77, 3.24, 2.02], "Ti104": [2.29, 5.3, 5.03], "Ti105": [8.65, 5.11, 8.54], "Ti107": [10.11, 2.25, 9.56]}}, {"charge": "−1", "unpaired_electrons": 3, "carriers": "some trapped elsewhere in the film", "lowest_of_the_charges_tried_at_fermi_levels": "unknown, as one charge has no reliable energy", "formation_energy_in_hse06_ev": 6.7, "formation_energy_in_r2scan_ev": 6.43, "correction_included_in_hse06_ev": 0.1, "O_atoms_that_moved_over_1.2_angstrom_and_may_have_moved_the_defect": 2, "atoms_with_most_spin": [{"atom": "Ti88", "spin": 0.84, "from_where_the_vacancy_was_made_angstrom": 1.9, "bonds": "O at 2.00, O at 2.02, O at 2.05, O at 2.06, O at 2.07, O at 2.12 Å"}, {"atom": "Ti78", "spin": 0.65, "from_where_the_vacancy_was_made_angstrom": 6.9, "bonds": "O at 1.91, O at 1.93, O at 1.99, O at 2.03, O at 2.04, O at 2.07 Å"}, {"atom": "Ti87", "spin": 0.61, "from_where_the_vacancy_was_made_angstrom": 4.9, "bonds": "O at 1.82, O at 1.98, O at 1.98, O at 2.05, O at 2.10, O at 2.33 Å"}, {"atom": "Ti96", "spin": 0.16, "from_where_the_vacancy_was_made_angstrom": 3.5, "bonds": "O at 1.78, O at 1.93, O at 1.96, O at 1.98, O at 1.98, O at 2.15 Å"}], "other_minima": [{"uncorrected_energy_over_this_in_hse06_ev": 0.0, "unpaired_electrons": 1}, {"uncorrected_energy_over_this_in_hse06_ev": 0.32, "unpaired_electrons": 3}, {"uncorrected_energy_over_this_in_hse06_ev": 0.32, "unpaired_electrons": 1}], "unpaired_electrons_tried_in_either_method": [1, 3], "starts": {"HSE06": 4, "r²SCAN": 32}, "largest_force_ev_per_angstrom": 0.037, "relaxed_positions_of_atoms_that_moved_over_0.15_angstrom": {"O2": [5.48, 4.49, 2.31], "O3": [4.53, 4.19, 10.62], "O5": [6.42, 1.24, 1.37], "O6": [2.4, 3.74, 6.03], "O8": [6.89, 5.58, 9.25], "O19": [3.58, 6.54, 1.01], "O23": [3.75, 6.53, 5.08], "O25": [1.47, 1.47, -0.29], "O31": [8.34, 3.83, 2.73], "O34": [2.29, 6.25, 6.88], "O35": [9.46, 0.9, 10.13], "O36": [1.41, 7.29, 3.38], "O37": [3.76, 1.22, 0.69], "O38": [1.73, 5.28, 9.52], "O39": [3.86, 10.39, 10.09], "O44": [6.73, 1.78, 5.91], "O46": [2.25, 3.87, 0.98], "O47": [7.07, 8.33, 8.42], "O52": [7.17, 3.42, 0.27], "O53": [5.33, 7.38, 2.92], "O54": [7.98, 7.63, 2.08], "O62": [3.22, 2.88, 8.71], "O63": [6.39, 2.13, 3.48], "Ti72": [10.35, 7.09, 2.52], "Ti75": [2.95, 2.84, 10.5], "Ti86": [7.93, 10.04, 8.73], "Ti88": [2.46, 10.72, 0.8], "Ti95": [5.94, 7.25, 9.09], "Ti96": [2.55, 2.17, 7.23], "Ti97": [3.72, 4.87, 1.54], "Ti102": [6.03, 3.81, 9.68], "Ti103": [6.81, 3.22, 2.05], "Ti104": [2.3, 5.26, 5.04]}}, {"charge": "−2", "unpaired_electrons": 4, "carriers": "some trapped elsewhere in the film", "lowest_of_the_charges_tried_at_fermi_levels": "unknown, as one charge has no reliable energy", "formation_energy_in_hse06_ev": 10.53, "formation_energy_in_r2scan_ev": 9.44, "correction_included_in_hse06_ev": 0.25, "O_atoms_that_moved_over_1.2_angstrom_and_may_have_moved_the_defect": 2, "atoms_with_most_spin": [{"atom": "Ti88", "spin": 0.84, "from_where_the_vacancy_was_made_angstrom": 1.9, "bonds": "O at 1.99, O at 2.00, O at 2.05, O at 2.07, O at 2.08, O at 2.11 Å"}, {"atom": "Ti78", "spin": 0.63, "from_where_the_vacancy_was_made_angstrom": 6.9, "bonds": "O at 1.91, O at 1.95, O at 1.96, O at 2.01, O at 2.02, O at 2.09 Å"}, {"atom": "Ti87", "spin": 0.63, "from_where_the_vacancy_was_made_angstrom": 4.9, "bonds": "O at 1.83, O at 1.99, O at 2.01, O at 2.06, O at 2.11, O at 2.27 Å"}, {"atom": "Ti91", "spin": 0.61, "from_where_the_vacancy_was_made_angstrom": 5.0, "bonds": "O at 1.95, O at 1.97, O at 2.00, O at 2.02, O at 2.04, O at 2.05 Å"}], "other_minima": [{"uncorrected_energy_over_this_in_hse06_ev": 0.86, "unpaired_electrons": 0}], "unpaired_electrons_tried_in_either_method": [0, 2, 4], "starts": {"HSE06": 2, "r²SCAN": 31}, "largest_force_ev_per_angstrom": 0.048, "relaxed_positions_of_atoms_that_moved_over_0.15_angstrom": {"O2": [5.51, 4.49, 2.28], "O3": [4.54, 4.2, 10.6], "O5": [6.42, 1.23, 1.36], "O6": [2.42, 3.72, 6.04], "O8": [6.93, 5.57, 9.26], "O10": [2.96, 9.19, 1.94], "O19": [3.57, 6.54, 0.94], "O23": [3.78, 6.5, 5.1], "O25": [1.47, 1.48, -0.29], "O31": [8.35, 3.83, 2.73], "O34": [2.33, 6.22, 6.9], "O36": [1.48, 7.31, 3.36], "O37": [3.77, 1.22, 0.68], "O38": [1.75, 5.26, 9.5], "O39": [3.9, 10.37, 10.11], "O46": [2.26, 3.88, 0.97], "O47": [7.11, 8.33, 8.44], "O49": [0.52, 5.09, 5.01], "O52": [7.18, 3.4, 0.26], "O53": [5.21, 7.38, 2.9], "O54": [7.92, 7.61, 2.1], "O62": [3.22, 2.86, 8.7], "O63": [6.37, 2.13, 3.47], "O65": [9.68, 9.4, 8.35], "O70": [9.25, 6.55, 3.88], "Ti72": [10.44, 7.1, 2.52], "Ti75": [2.96, 2.85, 10.49], "Ti82": [4.48, 8.11, 1.51], "Ti86": [7.96, 10.05, 8.73], "Ti88": [2.47, 10.73, 0.79], "Ti91": [1.58, 10.44, 6.21], "Ti95": [5.97, 7.25, 9.1], "Ti96": [2.54, 2.12, 7.23], "Ti97": [3.74, 4.88, 1.52], "Ti102": [6.05, 3.8, 9.67], "Ti103": [6.82, 3.21, 2.04], "Ti104": [2.34, 5.23, 5.06]}}]}